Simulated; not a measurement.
{"series": "The residual resistivity of Ta2N (anti-CdI2 type) with Si on sites of Ta", "what_changes": "their number", "about": "These values are gathered from the members' own records, and the series may have further members that aren't given here. A pair of members is compared in the methods that have both. The methods disagree on it if two put it in opposite orders, each by more than any stated margin, and it's otherwise too close to tell if one is within that margin. Signs are counted likewise. A percentage is null where the mean size is within the margin. Agreement between methods doesn't show that they're right.", "quantities": [{"quantity": "the residual resistivity, in µΩ·cm", "methods_and_checks": ["The Kubo–Greenwood formula on plane-wave DFT in VASP, with our own extrapolation from an added scattering rate η to none, in three random supercells of about 200 sites, with their atoms at rest after relaxations by a learned potential and then PBEsol. The cells' scatter leaves a value unsure by several per cent or more, in all the methods alike, so close members' order is unsure. We didn't calculate whether a crystal would hold so much disorder. We compared about 680 of our results with about 3 defects for each 100 sites, in PBEsol, with the dilute limit by another method and program, which they needn't match exactly. In hosts with ample carriers, about 530 defects with no spin gave a median of 0.99 times that limit, with four fifths between 0.78 and 1.22 times, and all between 0.3 and 2.5. Another 70 weak scatterers, whose limit is under 5 µΩ·cm, gave 0.8 to 2.3 times, and 34 that were run with spin 0.2 to 1.9. In semimetals and other hosts with few carriers, 46 gave 0.1 to 3.3 times. That leaves out the cases that we call unresolved and ten whose guests lay in another place, and no larger amount was compared. The functionals share these errors, so their spread is no bound on them. This method narrowly passed its lab check on crystals. r²SCAN (or PBEsol, for three with moments) was off by a factor of 1.32 on average, where our limit for passing is 1.35, against the measured residual resistivities of 21 crystals with 2 to 26% of vacancies or solutes. It gave 0.6 to 1.3 times the measured value, but 3.5 times for one nitride whose perfect crystal is unstable. It put in the right order all ten pairs that differ only in amount, and whose measured values differ by over 20%. None had interstitials or exchanged atoms, and none was of NiAl, TiN, Ru, Mo, Rh or Ir."], "members": [{"member": "3.0 for each 100 of all its sites, which is 5% of its Ta sites", "note": "In the relaxation up to 3 of a cell's atoms on sites moved by over 0.6 Å, so many of its defects may have changed their form, and the name says only how they began.", "r²SCAN": 39.8, "PBEsol": 38.8, "LDA": 38.6}, {"member": "6.1 for each 100 of all its sites, which is 9% of its Ta sites", "note": "In the relaxation up to 10 of a cell's atoms on sites moved by over 0.6 Å, so many of its defects may have changed their form, and the name says only how they began. A cell changed its shape by 4%, which a film's surroundings might not allow.", "r²SCAN": 64.5, "PBEsol": 64.8, "LDA": 64.9}, {"member": "12.1 for each 100 of all its sites, which is 18% of its Ta sites", "note": "In the relaxation up to 11% of a cell's atoms on sites moved by over 0.6 Å, so the lattice has partly rebuilt itself, and the name says only how it began. A cell changed its shape by 4%, which a film's surroundings might not allow.", "r²SCAN": 125.0, "PBEsol": 120.0, "LDA": 120.0}], "agreement": {"margin": 2.0, "all methods": {"on_each_member's_sign": {"agree": 3, "disagree": 0}, "on_each_pair's_order": {"agree": 3, "disagree": 0}}, "PBEsol against r²SCAN": {"on_each_member's_sign": {"agree": 3, "disagree": 0}, "on_each_pair's_order": {"agree": 3, "disagree": 0}, "mean_difference": -1.9, "mean_absolute_difference_as_percent_of_the_mean_size": 2.7, "mean_absolute_difference_in_changes_between_members_as_percent_of_their_mean_size": 6.2}, "LDA against r²SCAN": {"on_each_member's_sign": {"agree": 3, "disagree": 0}, "on_each_pair's_order": {"agree": 3, "disagree": 0}, "mean_difference": -1.93, "mean_absolute_difference_as_percent_of_the_mean_size": 2.9, "mean_absolute_difference_in_changes_between_members_as_percent_of_their_mean_size": 6.3}}}]}